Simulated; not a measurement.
{"formula": "Co3Ni2Ir3", "space_group": "C2/m", "property": "plasma frequency and Fermi velocity", "method": {"name": "r²SCAN", "program": "The DFT code and BoltzTraP2 26.3.1", "known_error": "In our tests on 28 metals, its plasma frequencies missed the measured ones by 13% in the median and were mostly too high, most of all in the magnets Fe and FeSn, at 1.7 and 2.6 times the measured."}, "notes": ["BoltzTraP2 interpolated the bands from 13148 irreducible k-points. The sums over the Fermi surface are at 300 K, without spin–orbit coupling. The plasma frequency is Drude's, unscreened. All electrons are taken to have one mean free path λ, which isn't calculated. Correlations that make electrons heavier are left out.", "These are the figures of the magnetic order that is given, and can change much with that order.", "The remaining notes are on the crystal's structure and ground state.", "r²SCAN puts the magnetic metals Cr, Fe and Co too low in energy beside many of their compounds, so one that has been made can seem unstable, most of all where that element is among its competing phases.", "r²SCAN can give a metal moments that are too large, or that the real one lacks, and can choose the wrong order."], "structure": {"cell": {"a": 16.887, "b": 2.634, "c": 4.432, "beta": 93.43}, "sites": [["Co", "2a", 0, 0, 0], ["Co", "4i", 0.1279, 0, 0.3728], ["Ni", "4i", 0.2507, 0, 0.7416], ["Ir", "2d", 0, 0.5, 0.5], ["Ir", "4i", 0.3719, 0, 0.1223]], "relaxed_in": "r²SCAN", "starting_structure": "a calculated one from the Alexandria database"}, "values": {"plasma_frequency_eV": 5.39, "rms_fermi_velocity_1e5_m_per_s": 3.49, "resistivity_times_mean_free_path_1e-16_ohm_m2": 7.0, "lowest_plasma_frequency_eV": 4.16, "highest_plasma_frequency_eV": 6.42, "resistivity_times_mean_free_path_along_best_axis_1e-16_ohm_m2": 5.12, "resistivity_times_mean_free_path_along_worst_axis_1e-16_ohm_m2": 10.6, "spin_polarisation_of_current_percent": 13}, "ground_state": {"method": "r²SCAN", "program": "dft", "energy_above_hull_meV_per_atom": 84, "magnetic_order": "ferromagnetic"}, "notes_on_the_results": {"notes": ["The plasma frequency is 6.42 eV along b, 5.36 at 5° from c and 4.16 at 5° from the normal to the bc plane, with a root mean square of 5.39.", "The resistivity times λ is 5.12 × 10⁻¹⁶ Ω m² along b, 7.19 at 3° from c and 10.6 at 3° from the normal to the bc plane, with a harmonic mean of 7.00.", "The mean plasma frequency is 4.05 eV for the majority spin and 3.56 eV for the minority spin, which add in squares. In these sums the two spins have 0.33 and 0.79 states per eV and atom, with root-mean-square velocities of 4.82 and 2.75 × 10⁵ m/s. With one relaxation time, the current's spin polarisation is 13%, in favour of the majority spin."]}, "run_times": {"this_property": ["r²SCAN single point with band energies, 49 runs (8 atoms, 960 k-points, spin-polarised): from 24 s (bands at 241 k-points) to 1.8 min (bands at 470 k-points) on 16 vCPUs, summing to 31 min.", "BoltzTraP2, band interpolation and Boltzmann transport, 3 runs (8 atoms): from 25 s (24 bands, 241 irreducible k-points) to 46 s (25 bands, 1,656 irreducible k-points) on 4 vCPUs (Intel Xeon), summing to 1.8 min.", "BoltzTraP2, band interpolation and Boltzmann transport, 2 runs (8 atoms, 25 bands): 68 s (4,617 irreducible k-points) and 10 min (13,148 irreducible k-points) on 32 vCPUs.", "Together these used 15 vCPU-hours."]}}